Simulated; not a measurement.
{"formula": "C11H7ClO3", "space_group": "P-1", "property": "Bader charges", "method": {"name": "r²SCAN+rVV10, with Bader's analysis of the density", "program": "our DFT code", "known_error": "In our tests on over 100 crystals, our DFT code's and VASP's mean charges of an element differed by 0.01 e in the median, and by about 0.3 e at most, in perchlorates, where our DFT code's match a calculation with all the electrons."}, "notes": ["Sites are numbered by element in the order of the structure's list, and are given only where an element's atoms differ by 0.05 e or more.", "A Bader charge is not an oxidation state: in a salt it's usually smaller, and in an alloy it also counts how the atoms share the space.", "Our own script averages the atoms' charges, and gives any maximum of the density on a bond between two like atoms of a non-metal or metalloid to those atoms.", "The remaining notes are on the crystal's structure and ground state.", "In a crystal of molecules, the gap in r²SCAN+rVV10 was typically 35 to 45% narrower than by G₀W₀ in our tests."], "values": {"mean_charges_e": {"C": 0.29, "H": 0.09, "O": -1.18, "Cl": -0.25}, "charges_of_unlike_sites_e": {"C1": -0.01, "C2": 0.03, "C3": 0.03, "C4": 0.45, "C5": 0.53, "C6": 0.04, "C7": 0.0, "C8": 0.0, "C9": 0.03, "C10": 1.02, "C11": 1.03, "H1": 0.14, "H2": 0.02, "H3": 0.2, "H4": 0.05, "H5": 0.04, "H6": 0.09, "H7": 0.11}, "mean_basin_volumes_Å3": {"C": 9.0, "H": 5.9, "O": 16.9, "Cl": 27.8}}, "structure": {"cell": {"a": 3.739, "b": 5.994, "c": 19.828, "alpha": 82.17, "beta": 87.91, "gamma": 86.17}, "sites": [["C", "2i", 0.0158, 0.4434, 0.4007], ["C", "2i", 0.0672, 0.6028, 0.2772], ["C", "2i", 0.1176, 0.6236, 0.345], ["C", "2i", 0.1622, 0.7737, 0.2265], ["C", "2i", 0.1697, 0.9052, 0.1105], ["C", "2i", 0.2645, 0.8218, 0.3595], ["C", "2i", 0.3159, 0.9668, 0.241], ["C", "2i", 0.3264, 0.0984, 0.1187], ["C", "2i", 0.365, 0.9892, 0.3091], ["C", "2i", 0.3943, 0.2645, 0.059], ["C", "2i", 0.4264, 0.1396, 0.1858], ["H", "2i", 0.054, 0.5424, 0.7373], ["H", "2i", 0.1058, 0.6926, 0.6197], ["H", "2i", 0.0924, 0.8659, 0.0615], ["H", "2i", 0.171, 0.4882, 0.5626], ["H", "2i", 0.249, 0.3706, 0.4295], ["H", "2i", 0.4836, 0.1389, 0.3207], ["H", "2i", 0.4561, 0.5913, 0.9312], ["O", "2i", 0.0935, 0.7445, 0.1608], ["O", "2i", 0.2939, 0.2502, 0.0019], ["O", "2i", 0.408, 0.6981, 0.8037], ["Cl", "2i", 0.3227, 0.8579, 0.4438]], "relaxed_in": "r²SCAN+rVV10", "starting_structure": "a measured one from the Crystallography Open Database"}, "ground_state": {"method": "r²SCAN+rVV10", "program": "our DFT code", "energy_above_hull_meV_per_atom": 288, "magnetic_order": "none"}, "run_times": {"this_property": ["Our DFT code, r²SCAN+rVV10 single point with Bader charges (44 atoms, 96 k-points): 24 s on 16 vCPUs (Intel Xeon)."]}}